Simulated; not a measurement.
{"material": "amorphous Al₅₉Si₃₃Sr₈ oxide", "nominal_atomic_percent": {"Al": 22.48, "O": 61.9, "Si": 12.57, "Sr": 3.05}, "how_its_cells_were_made": "The learned potential PET-MAD-S 1.6 cooled 6 melts of about 98 atoms (starting temperature 3800 to 4100 K) at 84 to 91 K/ps, with its pressure corrected to DFT's, to 45% of their starting temperature, and then to 300 K in a few ps. VASP, in r²SCAN+rVV10 without spin, then relaxed each glass's atoms and volume at 0 K. Springs kept the hot anions from pairing. So fast a quench leaves more disorder than a real glass has, and the composition may really crystallise or unmix.", "cell": "Number 5 of 6. One cell's values scatter about the glass's.", "atoms_in_the_cell": {"Al": 22, "O": 62, "Si": 13, "Sr": 3}, "structure": {"method": "A learned potential's quench, last relaxed in r²SCAN+rVV10 by our DFT code.", "cubic_cell_side_angstrom": 10.912, "positions_angstrom": {"Al": [[6.08, 10.81, 1.62], [7.23, 4.25, 8.36], [6.13, 1.3, 9.55], [5.58, 2.78, 6.23], [0.75, 8.47, 7.82], [3.17, 10.22, 1.31], [2.15, 9.41, 5.11], [0.5, 4.71, 4.87], [9.23, 2.06, 5.16], [8.18, 3.26, 1.36], [1.43, 3.55, 9.57], [8.95, 0.1, 1.1], [0.09, 1.92, 0.37], [3.18, 10.58, 7.03], [8.68, 10.24, 3.74], [6.42, 5.65, 5.55], [4.43, 6.98, 4.2], [0.77, 7.03, 10.77], [7.02, 9.65, 10.13], [9.8, 6.51, 5.95], [2.38, 7.56, 2.55], [9.5, 4.75, 10.32]], "O": [[9.09, 1.84, 0.91], [5.29, 6.69, 0.22], [7.62, 10.83, 2.42], [4.51, 5.54, 5.36], [6.81, 5.05, 3.95], [10.64, 0.26, 0.01], [8.0, 6.75, 6.01], [6.57, 3.12, 2.07], [10.75, 9.68, 8.67], [0.57, 9.67, 4.47], [6.68, 4.22, 6.65], [7.92, 2.7, 4.26], [2.69, 0.8, 8.2], [4.46, 0.22, 2.1], [9.93, 10.08, 2.4], [5.45, 7.35, 2.79], [2.62, 5.74, 7.14], [1.77, 10.46, 2.29], [1.83, 2.01, 10.35], [2.09, 9.12, 6.89], [6.72, 0.45, 0.08], [10.54, 7.62, 6.92], [10.85, 3.59, 10.59], [8.17, 8.59, 4.14], [9.23, 0.4, 4.88], [1.91, 6.26, 1.03], [1.01, 4.57, 2.85], [6.71, 2.83, 9.13], [10.49, 6.15, 4.38], [10.39, 4.87, 6.4], [3.06, 8.2, 4.17], [0.64, 3.38, 8.07], [4.74, 9.89, 7.28], [6.74, 10.76, 8.68], [6.27, 5.54, 9.02], [2.64, 4.82, 9.6], [5.31, 2.86, 4.46], [3.16, 6.03, 3.08], [3.25, 3.79, 1.58], [4.46, 1.71, 9.95], [7.19, 9.52, 6.36], [2.15, 4.21, 5.15], [4.06, 3.41, 6.84], [0.58, 2.13, 2.04], [0.36, 8.67, 0.11], [10.16, 6.23, 10.87], [2.99, 0.04, 5.32], [6.55, 8.18, 9.32], [4.12, 7.0, 8.88], [1.49, 7.16, 9.07], [9.05, 4.46, 8.57], [6.08, 1.16, 6.6], [10.65, 3.07, 4.39], [9.47, 4.08, 2.26], [7.96, 4.44, 0.12], [8.76, 9.68, 10.68], [9.31, 2.51, 6.83], [3.54, 8.44, 1.42], [0.71, 8.03, 2.52], [6.04, 9.14, 0.85], [5.86, 7.46, 5.28], [2.98, 10.53, 10.56]], "Si": [[2.75, 6.16, 8.68], [3.0, 0.99, 9.74], [5.11, 7.87, 1.34], [6.64, 3.44, 3.69], [10.42, 9.74, 10.2], [7.31, 8.19, 5.46], [2.39, 5.02, 2.04], [10.11, 3.71, 7.49], [10.8, 3.35, 2.78], [3.34, 4.66, 6.14], [0.52, 9.61, 2.88], [5.62, 6.91, 9.5], [6.17, 10.55, 7.13]], "Sr": [[9.32, 6.66, 2.4], [5.17, 4.02, 0.07], [3.09, 1.8, 3.61]]}}, "density": {"method": "The volume that VASP's r²SCAN+rVV10 gave after the learned potential's quench.", "known_error": "It was 4% from the measured density (root mean square) in 45 oxide glasses and dense films.", "g_per_cm3": 2.83}, "thermal_conductivity": {"method": "Calculated by the harmonic theory of Allen and Feldman, in r²SCAN+rVV10 without spin, by our plane-wave PAW DFT code. That relaxed the cell's atoms again at its volume, to 0.003 eV/Å, and found its force constants by perturbation theory, at 500 eV and Γ. They were interpolated to 4×4×4 wavevectors, with the long-ranged forces of the Born charges. A mode's diffusivity sums its couplings to the others by the heat flux, and we gave that sum's delta function a Gaussian's standard deviation of 1.5 meV, which is four spacings of the lower half of the modes. The modes have Bose–Einstein statistics, and the structure is frozen at every temperature. Anharmonicity, the long free paths of sound waves, any electrons' heat and a film's interfaces are left out.", "known_error": "It usually reads low, and it failed its check on films. For about 55 bulk oxide glasses at room temperature, it gave a median 0.8 of the measured value, and 0.65 to 1.1 for eight in ten. About a quarter of those were measured as diffusivities, which we multiplied by our own heat capacities. For 19 oxide and nitride films the median was 0.8 too, but that range was 0.5 to 1.6, and it predicted the changes between one laboratory's films no better than assuming none. In–Zn and In–Ga–Zn oxides read 0.45 to 0.75, and no oxide of Hf or Zr could be checked. Other temperatures are nearly unchecked, and the cold values can be much lower still, as Si₃N₄'s was at 100 K.", "at_300_k_w_per_m_k": 0.982, "along_x_y_and_z_at_300_k_w_per_m_k": [0.967, 0.977, 1.0], "by_temperature_w_per_m_k": {"100 K": 0.449, "150 K": 0.652, "200 K": 0.798, "250 K": 0.904, "300 K": 0.982, "400 K": 1.09, "500 K": 1.15, "600 K": 1.19}}, "dielectric_response": {"method": "Perturbation theory in r²SCAN+rVV10 by our DFT code, on a shifted 2×2×2 mesh, with the ions' part from the harmonic modes at Γ. One soft mode can dominate that part in a cell.", "known_error": "These weren't themselves checked against measurements. In 356 oxide cells both constants were a median 2% above those of a method in VASP, whose static constant erred by about 25% against measured oxides. That one was 1.6 to 1.8 times too high for five of nine films with much La or Zr, and only 0.4 to 0.6 of the four highest measured constants, those of Nb₂O₅, SrTa₂O₆, LaLuO₃ and a bismuth borate.", "electronic_dielectric_constant": 2.5, "static_dielectric_constant": 6.83, "mean_born_charges_e": {"Al": 2.67, "O": -1.72, "Si": 3.09, "Sr": 2.47}}, "run_times": ["r²SCAN+rVV10 relaxation, perturbation theory with a field and Allen–Feldman sums in our DFT code (100 atoms): 352 s on 16 vCPUs (AMD EPYC)."]}